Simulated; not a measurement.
{"formula": "MgAg2Zn3", "space_group": "C2/m", "property": "Bader charges", "method": {"name": "r²SCAN, with Bader's analysis of the density", "program": "our DFT code", "known_error": "In our tests on over 100 crystals, our DFT code's and VASP's mean charges of an element differed by 0.01 e in the median, and by about 0.3 e at most, in perchlorates, where our DFT code's match a calculation with all the electrons."}, "notes": ["Sites are numbered by element in the order of the structure's list, and are given only where an element's atoms differ by 0.05 e or more.", "A Bader charge is not an oxidation state: in a salt it's usually smaller, and in an alloy it also counts how the atoms share the space.", "Our own script averages the atoms' charges, and gives any maximum of the density on a bond between two like atoms of a non-metal or metalloid to those atoms.", "Electrons between the atoms, as in an electride, count as an atom's unless the density has a maximum there."], "structure": {"cell": {"a": 12.143, "b": 3.869, "c": 9.051, "beta": 116.48}, "sites": [["Mg", "4i", 0.1302, 0, 0.133], ["Ag", "4i", 0.2879, 0, 0.6249], ["Ag", "4i", 0.4501, 0, 0.1263], ["Zn", "4i", 0.0379, 0, 0.3802], ["Zn", "4i", 0.2027, 0, 0.8676], ["Zn", "4i", 0.3826, 0, 0.3851]], "relaxed_in": "r²SCAN", "starting_structure": "a calculated one from the Alexandria database"}, "values": {"mean_charges_e": {"Mg": 1.57, "Ag": -0.7, "Zn": -0.06}, "charges_of_unlike_sites_e": {"Ag1": -0.54, "Ag2": -0.85, "Zn1": 0.03, "Zn2": -0.21, "Zn3": 0.0}, "mean_basin_volumes_Å3": {"Mg": 6.0, "Ag": 21.3, "Zn": 15.5}}, "ground_state": {"method": "r²SCAN", "program": "our DFT code", "energy_above_hull_meV_per_atom": 48, "magnetic_order": "none"}, "run_times": {"this_property": ["Our DFT code, r²SCAN single point with Bader charges (12 atoms, 525 k-points): 28 s on 16 vCPUs (Intel Xeon)."]}}